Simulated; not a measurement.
{"series": "The electrode's outermost W site at interface 1, in a stack of amorphous SiO₂ between W(110) electrodes with 1.8 more O per nm², by what takes it", "what_changes": "what takes it", "about": "These values are gathered from the members' own records, and the series may have further members that aren't given here. A pair of members is compared in the methods that have both. The methods disagree on it if two put it in opposite orders, each by more than any stated margin, and it's otherwise too close to tell if one is within that margin. Signs are counted likewise. A percentage is null where the mean size is within the margin. Agreement between methods doesn't show that they're right.", "quantities": [{"quantity": "the formation energy at the electrode's Fermi level, with atoms from their elements, in eV", "methods_and_checks": ["Plane-wave PAW DFT, with waves that fade out about a cutoff of 510 eV and end at 561, a shifted 2×2×1 k-mesh and 0.2 eV of Gaussian smearing, extrapolated to none. The meta-GGA r²SCAN relaxed all the atoms, and so did the screened hybrid HSE06 for a defect that was put over 3.5 Å into the oxide. The other values, with the meta-GGA LAK's and the GGA PBEsol's, are single points on r²SCAN's structures. Each functional's last run had a search for lower electronic states, and a free spin unless a note says otherwise. A hybrid gives the oxide the widest gap of these, and is the least suited to the metal. Against 10 measured barriers for electrons, in stacks with stoichiometric interfaces, HSE06 was 1.34 eV off on average (42% of their size), mostly too low. That failed our check, as it did no better between like cases than predicting no change. Against 8 measured barriers for electrons, in stacks with oxidised interfaces, HSE06 was 0.80 eV off on average (25% of their size), mostly too low. That failed our check, as it did no better between like cases than predicting no change. A defect's shift of the barrier had the measured sign in 9 of 9 cases in HSE06, as a median over sites, though 7 of those medians were under 0.1 eV. No formation energy or size of a shift was checked. The cell is neutral, so any charge on the defect comes from the electrodes, whose Fermi level sets it. Every value is for this cell's 8.8 × 10¹³ defects per cm², with no correction to a lone defect. Inside the oxide that density favours smaller charges, lowers a positive defect's levels and raises a negative one's. No value has vibrations or temperature. The site lies in the electrode's outer plane at interface 1, where W79 had eight W and two O."], "members": [{"member": "Al", "HSE06": -0.8, "LAK": -0.67, "r²SCAN": -0.69, "PBEsol": -0.61}, {"member": "a vacancy", "HSE06": 1.4, "LAK": 1.08, "r²SCAN": 1.28, "PBEsol": 1.38}], "agreement": {"margin": 0.05, "all methods": {"on_each_member's_sign": {"agree": 2, "disagree": 0}, "on_each_pair's_order": {"agree": 1, "disagree": 0}}, "LAK against HSE06": {"on_each_member's_sign": {"agree": 2, "disagree": 0}, "on_each_pair's_order": {"agree": 1, "disagree": 0}, "mean_difference": -0.095, "mean_absolute_difference_as_percent_of_the_mean_size": 20.5, "mean_absolute_difference_in_changes_between_members_as_percent_of_their_mean_size": 20.5}, "r²SCAN against HSE06": {"on_each_member's_sign": {"agree": 2, "disagree": 0}, "on_each_pair's_order": {"agree": 1, "disagree": 0}, "mean_difference": -0.005, "mean_absolute_difference_as_percent_of_the_mean_size": 10.5, "mean_absolute_difference_in_changes_between_members_as_percent_of_their_mean_size": 10.5}, "PBEsol against HSE06": {"on_each_member's_sign": {"agree": 2, "disagree": 0}, "on_each_pair's_order": {"agree": 1, "disagree": 0}, "mean_difference": 0.085, "mean_absolute_difference_as_percent_of_the_mean_size": 9.5, "mean_absolute_difference_in_changes_between_members_as_percent_of_their_mean_size": 9.5}}}, {"quantity": "the shift of the electron barrier at the nearer interface, in eV", "methods_and_checks": ["Plane-wave PAW DFT, with waves that fade out about a cutoff of 510 eV and end at 561, a shifted 2×2×1 k-mesh and 0.2 eV of Gaussian smearing, extrapolated to none. The meta-GGA r²SCAN relaxed all the atoms, and so did the screened hybrid HSE06 for a defect that was put over 3.5 Å into the oxide. The other values, with the meta-GGA LAK's and the GGA PBEsol's, are single points on r²SCAN's structures. Each functional's last run had a search for lower electronic states, and a free spin unless a note says otherwise. A hybrid gives the oxide the widest gap of these, and is the least suited to the metal. Against 10 measured barriers for electrons, in stacks with stoichiometric interfaces, HSE06 was 1.34 eV off on average (42% of their size), mostly too low. That failed our check, as it did no better between like cases than predicting no change. Against 8 measured barriers for electrons, in stacks with oxidised interfaces, HSE06 was 0.80 eV off on average (25% of their size), mostly too low. That failed our check, as it did no better between like cases than predicting no change. A defect's shift of the barrier had the measured sign in 9 of 9 cases in HSE06, as a median over sites, though 7 of those medians were under 0.1 eV. No formation energy or size of a shift was checked. The cell is neutral, so any charge on the defect comes from the electrodes, whose Fermi level sets it. Every value is for this cell's 8.8 × 10¹³ defects per cm², with no correction to a lone defect. Inside the oxide that density favours smaller charges, lowers a positive defect's levels and raises a negative one's. No value has vibrations or temperature. The site lies in the electrode's outer plane at interface 1, where W79 had eight W and two O."], "members": [{"member": "Al", "HSE06": 0.05, "LAK": 0.06, "r²SCAN": 0.05, "PBEsol": 0.05}, {"member": "a vacancy", "HSE06": 0.08, "LAK": 0.07, "r²SCAN": 0.07, "PBEsol": 0.07}], "agreement": {"margin": 0.02, "all methods": {"on_each_member's_sign": {"agree": 2, "disagree": 0}, "on_each_pair's_order": {"agree": 0, "disagree": 0, "too_close_to_tell": 1}}, "LAK against HSE06": {"on_each_member's_sign": {"agree": 2, "disagree": 0}, "on_each_pair's_order": {"agree": 0, "disagree": 0, "too_close_to_tell": 1}, "mean_difference": 0.0, "mean_absolute_difference_as_percent_of_the_mean_size": 15.4, "mean_absolute_difference_in_changes_between_members_as_percent_of_their_mean_size": 66.7}, "r²SCAN against HSE06": {"on_each_member's_sign": {"agree": 2, "disagree": 0}, "on_each_pair's_order": {"agree": 0, "disagree": 0, "too_close_to_tell": 1}, "mean_difference": -0.005, "mean_absolute_difference_as_percent_of_the_mean_size": 7.7, "mean_absolute_difference_in_changes_between_members_as_percent_of_their_mean_size": 33.3}, "PBEsol against HSE06": {"on_each_member's_sign": {"agree": 2, "disagree": 0}, "on_each_pair's_order": {"agree": 0, "disagree": 0, "too_close_to_tell": 1}, "mean_difference": -0.005, "mean_absolute_difference_as_percent_of_the_mean_size": 7.7, "mean_absolute_difference_in_changes_between_members_as_percent_of_their_mean_size": 33.3}}}]}